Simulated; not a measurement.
{"formula": "RuPdZnAl", "space_group": "F-43m", "property": "Bader charges", "method": {"name": "r²SCAN, with Bader's analysis of the density", "program": "our DFT code", "known_error": "In our tests on over 100 crystals, our DFT code's and VASP's mean charges of an element differed by 0.01 e in the median, and by about 0.3 e at most, in perchlorates, where our DFT code's match a calculation with all the electrons."}, "notes": ["A Bader charge is not an oxidation state: in a salt it's usually smaller, and in an alloy it also counts how the atoms share the space.", "Our own script averages the atoms' charges, and gives any maximum of the density on a bond between two like atoms of a non-metal or metalloid to those atoms.", "Electrons between the atoms, as in an electride, count as an atom's unless the density has a maximum there."], "values": {"mean_charges_e": {"Ru": -1.24, "Pd": -1.11, "Zn": 0.42, "Al": 1.93}, "mean_basin_volumes_Å3": {"Ru": 19.6, "Pd": 18.2, "Zn": 10.5, "Al": 5.8}}, "structure": {"cell": {"a": 6.002}, "sites": [["Ru", "4a", 0, 0, 0], ["Pd", "4b", 0.5, 0.5, 0.5], ["Zn", "4c", 0.25, 0.25, 0.25], ["Al", "4d", 0.75, 0.75, 0.75]], "relaxed_in": "r²SCAN", "starting_structure": "a calculated one from the Alexandria database"}, "ground_state": {"method": "r²SCAN", "program": "our DFT code", "energy_above_hull_meV_per_atom": 75, "magnetic_order": "none"}, "run_times": {"this_property": ["Our DFT code, r²SCAN single point with Bader charges (4 atoms, 16×16×16 k-mesh): 15 s on 4 vCPUs (Intel Xeon)."]}}